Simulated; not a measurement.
{"material": "amorphous Ge₄₁Sb₂₇S₃₂", "family": "selector and phase-change alloys", "design": {"base": "Ge", "second": "S", "second_percent": 32, "third": "Sb", "third_percent": 27, "fourth": null, "fourth_percent": 0}, "nominal_atomic_percent": {"Ge": 41.0, "S": 32.0, "Sb": 27.0}, "method": "One cell of this glass, which learned potentials quenched from the melt and DFT then relaxed. One cell's values scatter about the glass's. The melts were cooled under a load, which was chosen to bring six trial glasses near their measured densities. So fast a quench leaves more disorder than a real glass has, and the composition may really crystallise or unmix. VASP then calculated the cells in r²SCAN+rVV10 at one k-point, without spin. A cell counts as relaxed if no force is over 0.15 eV/Å. A learned potential proposes how the ions follow a strain or a field, and directions in which it slides are pinned. That can leave one cell's modulus a fifth too high. The moduli are Voigt's averages, an upper bound. Neighbours are counted within 0.4 Å of the sum of their covalent radii but not across four-membered rings, and their means are over the atoms. The mean bond length averages each kind of bond's median. The formation energy is from the elements' crystals and molecules, whose runs had their own cutoff and k-meshes, with no correction. The electrons' responses are plain r²SCAN's. The spectrum is of independent electrons on a finer mesh, with the empty bands raised by HSE06's shift. Tauc's line is fitted where α is 100,000 to 400,000 per cm. The index is at 1550 nm, from that spectrum alone. The index leaves out the defects' absorption, below the Tauc gap or under 0.25 eV in r²SCAN. A nearly gapless cell's index can be a fifth from the others'.", "check_against_measurements": {"summary": "Against measurements on chalcogenide films and glasses, this method's mean error, and its root-mean-square error in a change, were: density 3% low and 4% (32 cases, and 1 with no value); Young's modulus 14% low and 20% (32 cases); index 7% high and 11% (18 cases); dielectric constant κ 4% high and 24% (8 cases, and 2 with no value); Tauc gap 22% low and 29% (27 cases). Over amorphous materials of all sorts, they were 1% high and 2% for 50 bond lengths, and 1% high and 13% for 53 coordination numbers. Between like materials the Tauc gap did no better than predicting no change. There were too few cases to judge dielectric constant κ. No formation energy or thermal conductivity was compared.", "properties": {"density": {"bar": "met", "least_change_taken_as_resolved": "10%"}, "Young's modulus": {"bar": "missed, with an error in a change of 20%, against a bar of 13% and 44% for predicting no change", "least_change_taken_as_resolved": "22%"}, "refractive index": {"bar": "missed, with an error in a change of 11%, against a bar of 3.5% and 22% for predicting no change", "least_change_taken_as_resolved": "13%"}, "mean bond length": {"bar": "missed, with an error in a change of 2.7% among films, against a bar of 2% and 22% for predicting no change", "least_change_taken_as_resolved": "4%"}, "mean coordination number": {"bar": "missed, with an error in a change of 13% (15% among films), against a bar of 10% and 69% for predicting no change", "least_change_taken_as_resolved": "17%"}}, "failed": {"Tauc gap, between like materials": "an error in a change of 29%, against a bar of 9% and 24% for predicting no change"}}, "atoms_in_the_cell": {"Ge": 40, "S": 31, "Sb": 26}, "density_g_per_cm3": 4.65, "youngs_modulus_gpa": 41.246, "mean_coordination": 3.134, "mean_bond_length_angstrom": 2.524, "formation_energy_ev_per_atom": -0.039, "refractive_index": 4.439, "bulk_modulus_gpa": 28.006, "shear_modulus_gpa": 16.439, "hse06_gap_between_levels_at_gamma_ev": 0.665, "failures": ["It gave no response to a field. Its ε∞ was very uneven or far too large, as a level in the gap can make it, and is left out."], "structure_from_the_learned_potential": {"cubic_cell_side_angstrom": 13.633, "positions_angstrom": {"Ge": [[3.472, 4.388, 2.268], [4.675, 12.37, 12.975], [0.591, 3.696, 5.596], [2.139, 4.457, 8.848], [2.809, 4.374, 13.549], [12.225, 1.094, 9.701], [3.906, 0.989, 12.283], [7.931, 4.431, 11.03], [13.343, 7.877, 6.824], [5.585, 3.741, 11.118], [4.17, 2.827, 9.351], [0.392, 9.365, 9.947], [6.514, 10.942, 8.277], [12.142, 13.3, 1.027], [2.913, 0.559, 6.875], [11.009, 1.886, 1.34], [9.877, 12.758, 4.263], [2.589, 3.351, 4.259], [4.954, 2.02, 7.158], [7.073, 11.991, 12.396], [0.212, 5.499, 7.284], [5.85, 8.771, 0.626], [9.704, 12.581, 9.594], [1.014, 7.297, 12.591], [5.686, 10.236, 2.623], [10.564, 3.784, 13.451], [4.134, 11.971, 1.674], [10.303, 12.83, 7.048], [4.459, 3.898, 5.722], [1.754, 9.213, 6.81], [13.188, 10.568, 11.953], [5.25, 9.406, 4.991], [10.27, 11.972, 0.011], [3.936, 5.646, 7.35], [8.197, 10.848, 3.373], [3.65, 7.816, 6.142], [11.361, 4.005, 11.148], [10.626, 6.284, 9.003], [4.553, 5.655, 12.296], [9.054, 2.989, 5.166]], "S": [[12.28, 8.56, 8.728], [10.332, 0.813, 10.746], [1.853, 11.725, 1.697], [12.948, 8.629, 2.932], [11.888, 1.037, 7.433], [3.348, 0.876, 10.134], [8.439, 13.327, 13.595], [1.69, 7.587, 10.445], [12.928, 8.612, 13.127], [5.884, 1.95, 12.479], [13.192, 2.895, 10.486], [9.185, 5.964, 2.636], [2.061, 6.995, 4.691], [5.95, 5.423, 8.425], [9.602, 3.891, 9.6], [1.757, 10.635, 8.593], [1.487, 2.573, 7.426], [5.601, 9.047, 9.157], [11.929, 11.236, 6.933], [11.786, 4.769, 7.622], [0.011, 13.044, 9.922], [3.405, 11.042, 11.754], [8.463, 10.37, 7.243], [1.577, 10.676, 5.119], [12.797, 2.913, 2.41], [2.662, 7.94, 0.278], [2.345, 2.109, 13.477], [0.673, 5.139, 13.06], [8.401, 3.584, 13.061], [7.908, 6.696, 11.129], [11.848, 6.134, 10.957]], "Sb": [[4.241, 8.657, 12.136], [5.064, 6.377, 3.009], [1.75, 9.028, 3.276], [10.823, 6.254, 0.802], [7.508, 1.254, 6.888], [12.933, 5.525, 2.678], [0.207, 12.69, 7.479], [7.094, 13.002, 9.896], [12.531, 12.85, 3.679], [8.869, 1.334, 2.987], [9.698, 9.756, 1.363], [2.193, 0.744, 4.224], [6.643, 12.977, 4.966], [12.159, 2.086, 4.727], [6.488, 6.175, 0.566], [5.757, 2.983, 1.963], [11.495, 8.508, 4.958], [7.909, 8.921, 5.294], [10.715, 5.684, 4.589], [7.406, 7.375, 8.768], [6.612, 4.329, 4.337], [0.839, 12.69, 13.259], [4.762, 0.493, 3.132], [10.586, 10.627, 11.286], [7.894, 9.488, 12.817], [4.679, 11.596, 6.472]]}}, "structure_relaxed_by_dft": {"cubic_cell_side_angstrom": 13.613, "positions_angstrom": {"Ge": [[3.554, 4.282, 2.206], [4.645, 12.208, 12.996], [0.733, 3.754, 5.654], [2.319, 4.299, 8.767], [2.815, 4.274, 13.478], [12.151, 1.151, 9.796], [3.887, 0.857, 12.265], [7.891, 4.366, 10.928], [13.366, 7.896, 6.936], [5.591, 3.542, 11.045], [4.249, 2.606, 9.25], [0.407, 9.42, 9.998], [6.547, 10.886, 8.202], [12.143, 13.457, 1.128], [2.936, 0.346, 6.793], [11.072, 2.093, 1.367], [10.0, 12.744, 4.291], [2.613, 3.269, 4.211], [5.032, 1.814, 7.012], [7.084, 11.887, 12.438], [0.33, 5.515, 7.391], [5.844, 8.646, 0.483], [9.686, 12.613, 9.636], [1.076, 7.265, 12.615], [5.246, 9.781, 2.614], [10.491, 3.96, 13.455], [4.052, 11.807, 1.707], [10.179, 12.962, 7.059], [4.501, 3.749, 5.634], [1.777, 9.251, 6.858], [13.16, 10.517, 12.064], [5.202, 9.293, 5.092], [10.21, 12.1, 0.228], [4.022, 5.513, 7.242], [7.556, 10.66, 3.252], [3.601, 7.735, 6.194], [11.377, 4.11, 11.173], [10.563, 6.178, 8.896], [4.475, 5.512, 12.067], [9.051, 3.068, 5.178]], "S": [[12.272, 8.688, 8.784], [10.259, 0.865, 10.869], [1.764, 11.654, 1.703], [12.734, 8.939, 3.091], [11.759, 1.176, 7.532], [3.296, 0.741, 10.089], [8.315, 13.347, 0.065], [1.64, 7.573, 10.439], [12.98, 8.563, 13.264], [5.94, 1.717, 12.347], [13.196, 2.924, 10.583], [8.984, 6.118, 2.736], [2.001, 7.01, 4.678], [6.156, 5.312, 8.099], [9.664, 3.875, 9.564], [1.735, 10.69, 8.607], [1.49, 2.485, 7.429], [5.55, 8.943, 8.926], [11.843, 11.3, 6.876], [11.864, 4.73, 7.543], [13.512, 13.026, 9.959], [3.442, 10.956, 11.586], [8.488, 10.307, 7.164], [1.632, 10.715, 5.153], [12.83, 3.251, 2.435], [2.8, 7.967, 0.21], [2.374, 2.028, 13.512], [0.664, 5.122, 13.114], [8.376, 3.498, 12.952], [7.839, 6.631, 11.024], [11.823, 6.233, 10.84]], "Sb": [[4.271, 8.628, 11.929], [5.122, 6.31, 2.931], [1.629, 9.072, 3.306], [10.518, 6.493, 0.832], [7.66, 1.434, 7.049], [12.761, 5.852, 2.614], [0.044, 12.805, 7.465], [7.034, 12.886, 9.93], [12.702, 13.236, 3.807], [9.031, 1.346, 3.015], [9.594, 9.942, 1.707], [2.208, 0.65, 4.122], [7.087, 12.983, 4.751], [12.152, 2.427, 4.735], [6.419, 6.049, 0.416], [5.824, 2.829, 1.817], [11.415, 8.54, 5.161], [7.875, 8.811, 5.244], [10.627, 5.739, 4.611], [7.432, 7.327, 8.62], [6.623, 4.179, 4.205], [0.759, 12.697, 13.295], [4.866, 0.383, 3.129], [10.534, 10.757, 11.476], [8.072, 9.414, 12.928], [4.918, 11.718, 6.259]]}}, "run_times": ["melt and quench on a learned NEP in LAMMPS, and an anneal on PET-MAD-S 1.6, 6 runs (97 to 103 atoms): 937 to 1,317 s each on 4 vCPUs (AMD EPYC, Intel Xeon).", "r²SCAN+rVV10 relaxation in VASP, 6 runs (97 to 103 atoms): 427 to 1,195 s each on 16 vCPUs (AMD EPYC, Intel Xeon).", "r²SCAN response to a field in VASP (97 atoms): 4,041 s on 16 vCPUs (AMD EPYC).", "r²SCAN+rVV10 force constants in VASP (97 atoms): 617 s on 16 vCPUs (Intel Xeon).", "r²SCAN+rVV10 elastic constants in VASP, 6 runs (97 to 103 atoms): 607 to 1,867 s each on 16 vCPUs (AMD EPYC, Intel Xeon).", "HSE06 levels in VASP, 4 runs (97 to 103 atoms): 138 to 289 s each on 16 vCPUs (AMD EPYC).", "r²SCAN optical spectrum in VASP, 4 runs (97 to 103 atoms): 408 to 610 s each on 16 vCPUs (AMD EPYC).", "r²SCAN response to a field in VASP, with no result, 3 runs: 58 to 112 s each on 16 vCPUs (AMD EPYC, Intel Xeon)."]}